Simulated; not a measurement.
{"formula": "MgScTiS4", "space_group": "Imma", "property": "Bader charges", "method": {"name": "r²SCAN, with Bader's analysis of the density", "program": "our DFT code", "known_error": "In our tests on over 100 crystals, our DFT code's and VASP's mean charges of an element differed by 0.01 e in the median, and by about 0.3 e at most, in perchlorates, where our DFT code's match a calculation with all the electrons."}, "notes": ["A Bader charge is not an oxidation state: in a salt it's usually smaller, and in an alloy it also counts how the atoms share the space.", "Our own script averages the atoms' charges, and gives any maximum of the density on a bond between two like atoms of a non-metal or metalloid to those atoms.", "Electrons between the atoms, as in an electride, count as an atom's unless the density has a maximum there.", "The remaining notes are on the crystal's structure and ground state.", "Without a U, r²SCAN can turn an insulating sulfide or selenide with moments into a metal, as r²SCAN did GaV₄S₈ in our tests, though most such metals had no gap in HSE06 either.", "r²SCAN can give a metal moments that are too large, or that the real one lacks, and can choose the wrong order."], "caution": "The crystal's structure or ground state is in some doubt; see the notes after the results.", "structure": {"cell": {"a": 7.374, "b": 7.488, "c": 10.54}, "sites": [["Mg", "4e", 0, 0.25, 0.6259], ["Sc", "4a", 0, 0, 0], ["Ti", "4c", 0.25, 0.25, 0.25], ["S", "8h", 0, 0.0209, 0.2451], ["S", "8i", 0.2382, 0.25, 0.0127]], "relaxed_in": "r²SCAN", "starting_structure": "a calculated one from the Materials Project"}, "values": {"mean_charges_e": {"Mg": 1.68, "Sc": 1.89, "Ti": 1.75, "S": -1.33}, "mean_basin_volumes_Å3": {"Mg": 6.4, "Sc": 10.0, "Ti": 9.9, "S": 29.8}}, "ground_state": {"method": "r²SCAN", "program": "our DFT code", "energy_above_hull_meV_per_atom": 44, "magnetic_order": "ferromagnetic", "kind_of_order_is_decided_in_this_method": false}, "notes_on_the_results": {"notes": ["The remaining notes are on the crystal's structure and ground state.", "The magnetic order is undecided, since the lowest states are too close to rank with confidence."]}, "run_times": {"this_property": ["Our DFT code, r²SCAN single point with Bader charges (14 atoms, 384 k-points, spin-polarised): 36 s on 16 vCPUs (AMD EPYC)."]}}